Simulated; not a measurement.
{"formula": "GaAlCr2O6", "space_group": "R3", "property": "relaxed structure and formation energy", "method": {"name": "r²SCAN+U (U = 1 eV on Cr)", "program": "dft", "known_error": "On oxides and halides with a U in our tests, it missed measured formation enthalpies by 0.03 eV per atom and volumes by 1% on average. Its competing phases and elements may have used any of our builds. Put on one zero, their energies agreed within 0.13 meV per atom in nine of ten, but about one magnetic run in fifty ended in another state."}, "notes": ["A learned potential took the relaxation's first steps, and DFT finished it. No distortion of lower symmetry was looked for, except any that an order of spins or orbitals brings, so the crystal may be unstable against one.", "The hull is built from a list of measured and predicted phases of these elements, in the same method. Most of those were relaxed by a learned potential and then loosely by DFT, which in a few left the potential's cell as it was.", "The energies of the metals with a U, and of O₂, F₂ and Cl₂, each have a shift that is fitted to measured formation enthalpies.", "A label such as Cr1 counts that element's sites, in the structure's order.", "Our list of phases has no other structure of this formula, so none was compared.", "In our tests on oxides, the gap in r²SCAN with a U missed measured ones by 0.5 eV on average, and was about as often too wide as too narrow.", "r²SCAN+U can choose the wrong magnetic order, or give one to a crystal that really has none."], "structure": {"cell": {"a": 4.944, "c": 13.372}, "sites": [["Ga", "3a", 0, 0, 0], ["Al", "3a", 0, 0, 0.4953], ["Cr", "3a", 0, 0, 0.2932], ["Cr", "3a", 0, 0, 0.796], ["O", "9b", 0.0318, 0.3501, 0.5588], ["O", "9b", 0.0386, 0.6726, 0.0618]], "relaxed_in": "r²SCAN+U (U = 1 eV on Cr)", "before_relaxation": {"source": "a calculated one from the Alexandria database", "space_group": "R3", "cell": {"a": 5.019, "c": 13.562}, "sites": [["Ga", "3a", 0, 0, 0], ["Al", "3a", 0, 0, 0.4947], ["Cr", "3a", 0, 0, 0.2921], ["Cr", "3a", 0, 0, 0.7951], ["O", "9b", 0.0325, 0.3487, 0.5579], ["O", "9b", 0.0402, 0.674, 0.0613]]}}, "values": {"formation_energy_eV_per_atom": -2.561, "energy_above_hull_meV_per_atom": 20, "band_gap_eV": 3.1, "gap_is_direct": true, "least_direct_gap_eV": 3.1, "density_g_per_cm3": 5.22, "volume_Å3_per_atom": 9.44, "magnetic_order": "ferromagnetic", "kind_of_order_is_decided_in_this_method": true, "net_moment_μB_per_formula_unit": 6.0, "dimensions_of_bonding": 3, "is_polar": true, "nearest_neighbours_Å": {"Al–O": 1.86, "Ga–O": 1.91, "Cr–O": 1.98}, "neighbours": {"Ga": "6 O (3 at 1.91 and 3 at 2.10 Å)", "Al": "6 O (3 at 1.86 and 3 at 1.99 Å) [AlO₆ octahedron, angles 80 to 101°]", "Cr1": "6 O (3 at 1.98 and 3 at 2.01 Å) [CrO₆ octahedron, angles 79 to 101°]", "Cr2": "6 O (3 at 1.98 and 3 at 2.00 Å) [CrO₆ octahedron, angles 83 to 101°]", "O1": "1 Al at 1.86 Å, 2 Cr at 1.98 and 2.00 Å and 1 Ga at 2.10 Å", "O2": "1 Ga at 1.91 Å, 2 Cr at 1.98 and 2.01 Å and 1 Al at 1.99 Å"}, "shortest_distances_of_other_pairs_Å": {"Al–Cr": 2.7, "Ga–Cr": 2.73, "Ga–Al": 3.58, "Cr–Cr": 3.6}, "lowest_mixture_of_other_formulas": [{"formula": "Cr2O3", "space_group": "R-3c", "share_of_atoms": 0.5, "formation_energy_eV_per_atom": -2.375, "structure_is_from": "the Materials Project"}, {"formula": "Al2O3", "space_group": "R-3c", "share_of_atoms": 0.25, "formation_energy_eV_per_atom": -3.397, "structure_is_from": "the Materials Project"}, {"formula": "Ga2O3", "space_group": "C2/m", "share_of_atoms": 0.25, "formation_energy_eV_per_atom": -2.176, "structure_is_from": "the Materials Project"}], "energy_above_that_mixture_meV_per_atom": 20}, "notes_on_the_results": {"notes": ["Through its 6 O, Ga shares a face with 1 Cr, edges with 3 Cr, and corners with 6 Al and 3 Cr. Through its 6 O, Al shares a face with 1 Cr, edges with 3 Cr, and corners with 6 Ga and 3 Cr. Through its 6 O, Cr1 shares a face with 1 Al, edges with 3 Ga, and corners with 3 Al and 6 Cr (Cr–O–Cr 129 to 132°). Through its 6 O, Cr2 shares a face with 1 Ga, edges with 3 Al, and corners with 3 Ga and 6 Cr (Cr–O–Cr 129 to 132°).", "The formation energy is relative to α-Ga, fcc Al, Cr's fitted energy and O₂'s fitted energy.", "Occupations of the d shells' natural orbitals, out of 1 for each spin, with U = 1 eV on Cr: Cr1, majority 0.99, 0.98 × 2, 0.32 × 2 and minority 0.23 × 2, 0.08 × 3; Cr2, majority 0.99, 0.98 × 2, 0.32 × 2 and minority 0.23 × 2, 0.08 × 3.", "The band gap is direct, at the zone-boundary point k = (0, 0.5, 1). Both edges of the gap belong to the majority spin. The valence bands are as high at a point near k = (0.57, −0.4, 1), to within 0.01 eV. Here k is in the reciprocal axes of the conventional cell."]}, "run_times": {"relaxation_and_ground_state": ["The learned potential PET-OMat, first guess at the structure, which DFT may not use (10 atoms): 13 s on 4 vCPUs (Intel Xeon).", "r²SCAN+U single point, 11 runs: from 7 s (10 atoms, 4×4×4 k-mesh, light settings) to 26 s (10 atoms, 432 k-points, spin-polarised) on 4 vCPUs (AMD EPYC), summing to 2.5 min.", "r²SCAN+U single point, 4 runs (spin-polarised): from 14 s (40 atoms, 16 k-points, light settings) to 81 s (40 atoms, 128 k-points) on 16 vCPUs (AMD EPYC), summing to 2.3 min.", "r²SCAN+U relaxation (10 atoms, 100 k-points, spin-polarised, 6 steps): 11 s on 16 vCPUs (AMD EPYC).", "r²SCAN+U single point with band energies, 3 runs (10 atoms, 8×8×8 k-mesh, spin-polarised): from 14 s (bands at 48 k-points) to 20 s (bands at 139 k-points) on 16 vCPUs (AMD EPYC), summing to 49 s.", "Together these used 63 vCPU-minutes."]}}